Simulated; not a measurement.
{"fragment": "HMe-amd", "formula": "C4H10N2", "abbreviations": {"HMe-amd": "N,N'-dimethylacetamidine, C4H10N2"}, "face": "δ-Ni₂Si(100)", "about": "Part of a network of reactions for the thermal atomic layer deposition of Ni2Si on itself. The slab was cut from the crystal at rev-vdW-DF2's lattice (a = 5.016, b = 3.715, c = 7.040 Å), and is 6.9 Å thick, with its lowest 44% of atoms held and Ni outermost. In rev-vdW-DF2 it had the lowest surface energy, by only 1 to 3%, of 57 endings of 9 low-index faces that aren't polar, each in its smallest cell, at chemical potentials midway between those of the film's equilibria with its two neighbouring solids. In rev-vdW-DF2's tests of this slab with Cl, CO and an adatom, a finer k-mesh than the energies' moved an energy of adsorption by up to 0.007 eV (0.5%), a wider cell (where the site was the same) by 0.009 eV (0.7%), and more held layers by 0.07 eV (5.0%), where the percentages are of those energies' mean size. The film is taken to be this form of the crystal, though it may grow in another, or be amorphous.", "method": "Plane-wave PAW DFT. rev-vdW-DF2 made the structures and vibrations, from starts that learned potentials proposed, and r²SCAN+rVV10, optB88-vdW and RPBE are single points on those structures. optB88-vdW is close kin to rev-vdW-DF2, so their agreement shows little, and RPBE has no dispersion, so it binds large fragments too weakly. A star marks what is adsorbed. Each fragment is alone in its cell on a clean face, where a film that grows is crowded and rough. Energies are electronic, with no zero-point energy unless they say so. The slab is Ni48Si24, with its lowest 32 atoms held, in a cell of 1.05 nm² by 25 Å, with a dipole correction. Its k-mesh is 2×2 shifted for structures and 3×3 for energies, which are extrapolated from a Gaussian smearing of 0.2 eV. Each energy had a search for lower electronic states. rev-vdW-DF2's also tested for a magnet, and the other methods have spin only where it found one. Free molecules and solids were relaxed in rev-vdW-DF2 too, in cells and meshes of their own, and each method has one cutoff for them and the slab. Atoms count as bonded within 1.22 times the sum of their covalent radii plus 0.1 Å, and hollows of different stacking aren't told apart. Wavenumbers are with the slab held still, so by the reduced mass the stretch of a bond to one of its atoms is too low, by up to about half where that atom is much the lighter.", "search": "The learned potential PET-MAD relaxed 112 starts, which were made by docking it at random sites. It then tried 96 changes to the lowest. Another learned potential relaxed 144 more starts. DFT relaxed 5 of the proposed structures.", "known_errors": ["Against 9 binding energies of H, O and small molecules on Ru, Rh and Ir, derived from measurements, the mean absolute error was 0.33 eV (29% of the mean size) in rev-vdW-DF2, 0.49 (43%) in r²SCAN+rVV10, 0.33 (29%) in optB88-vdW and 0.29 (25%) in RPBE. In rev-vdW-DF2, all of them were too strong. RPBE's error is mostly that of NH₃ and two alkanes, which it binds too weakly or not at all. In rev-vdW-DF2, 7 differences between them of over 0.2 eV (0.61 on average) were 25% off, and 100% had the right sign. So rev-vdW-DF2 missed our pass mark (0.2 eV and 25%, with differences under 50% off and 85% right in sign). Trends between faces are barely tested. No measured case had a halogen, a precursor or a large ligand, or was on Mo or a compound.", "A random 75 early fragments were searched again, about three times as hard and from another seed. In rev-vdW-DF2 that found a state over 0.1 eV lower (3% of a mean formation energy) in 6 of them, by at most 0.8 eV. The larger ones among them had had about 50 to 65 starts on PET-MAD, where later ones have 112."], "adsorption_energy_eV": {"reaction": "HMe-amd(g) → HMe-amd*", "rev-vdW-DF2": -1.99, "r²SCAN+rVV10": -2.24, "optB88-vdW": -2.01, "RPBE": -0.72, "range": "1.52 eV, 87% of their mean size (0.25 eV without RPBE)", "signs": "agree"}, "formation_energy_eV": {"reaction": "4 CH4(g) + 2 NH3(g) → HMe-amd* + 6 H2(g)", "rev-vdW-DF2": 2.56, "r²SCAN+rVV10": 2.91, "optB88-vdW": 2.48, "RPBE": 4.6, "range": "2.12 eV, 68% of their mean size (0.43 eV without RPBE)", "signs": "agree"}, "desorption": {"about": "Whole, by detailed balance with an ideal gas, assuming that every collision sticks with no barrier, on 15 sites a nm². It may react sooner. The adsorbate's atoms vibrate harmonically on a rigid slab, with imaginary modes and those under 50 cm⁻¹ raised to that, which understates the entropy of what is loosely bound.", "°C": [200, 300, 400], "rev-vdW-DF2_zero_point_change_on_adsorbing_eV": 0.08, "free_energy_of_adsorption_at_10_Pa_eV": {"rev-vdW-DF2": [-0.51, -0.21, 0.08], "r²SCAN+rVV10": [-0.76, -0.47, -0.18], "optB88-vdW": [-0.53, -0.23, 0.06], "RPBE": [0.76, 1.05, 1.34]}, "log10_rate_constant_per_s": {"rev-vdW-DF2": [-1.5, 2.0, 4.4], "r²SCAN+rVV10": [-4.1, -0.2, 2.5], "optB88-vdW": [-1.7, 1.8, 4.3], "RPBE": [12.0, 13.1, 13.9], "range": [16.1, 13.3, 11.4], "range_without_RPBE": [2.6, 2.2, 1.9]}}, "in_rev-vdW-DF2": {"bonded": "N to 1 Ni (×2)", "bonds_to_the_slab_Å": {"N5–Ni(s)": [1.97], "N11–Ni(s)": [2.09]}, "own_bonds_Å": {"C1–N5": 1.47, "N5–C6": 1.3, "C6–C7": 1.5, "C6–N11": 1.42, "N11–C13": 1.48}, "bader_charge_e": 0.08, "bader_charges_e": {"C1": 0.31, "N5": -1.11, "C6": 0.95, "C7": 0.02, "N11": -1.02, "C13": 0.3}, "work_function_eV": {"clean": 4.95, "with_it": 3.43}, "d_band_centre_of_the_bonded_atoms_when_clean_eV": -1.34, "largest_move_of_a_slab_atom_Å": 0.27, "wavenumbers_cm-1": "47 64 89 111 115 177 190 198 222 243 294 356 373 501 531 580 773 895 964 1003 1010 1053 1079 1107 1122 1149 1290 1355 1374 1391 1405 1411 1421 1432 1445 1450 1454 1582 2896 2928 2940 2969 3012 3015 3030 3043 3048 3232", "poses_and_their_eV_above_it_on_the_structures_mesh": [["N to 1 Ni (×2)", 0.0], ["N to 1 Ni (×2)", 0.05], ["N to 1 Ni (×2)", 0.14], ["N to 1 Ni", 0.16]], "structure_Å": "C1 0.00 0.00 2.56; H2 -0.09 0.13 3.65; H3 0.55 0.85 2.13; H4 0.58 -0.91 2.35; N5 -1.32 -0.13 1.92; C6 -2.28 0.63 2.36; C7 -2.11 1.75 3.34; H8 -2.23 1.41 4.38; H9 -2.86 2.53 3.14; H10 -1.12 2.20 3.24; N11 -3.57 0.43 1.83; H12 -3.58 -0.50 1.38; C13 -4.71 0.57 2.77; H14 -4.88 1.63 3.00; H15 -4.54 0.00 3.69; H16 -5.60 0.18 2.26; Ni(s) -1.27 -0.91 0.11; Ni(s) -3.88 1.49 0.05"}, "run_times": ["a search for a fragment's poses with the learned potential PET-MAD (88 atoms): 581 s on 16 vCPUs (AMD EPYC).", "relaxations with a learned potential, and not DFT (88 atoms): 23 s on one shared H100.", "rev-vdW-DF2 relaxation of a slab, 6 runs (72 to 88 atoms): 23 to 527 s each on 16 vCPUs (AMD EPYC, Intel Xeon).", "rev-vdW-DF2 single point on a slab, with a search for lower electronic states, 3 runs (72 to 88 atoms): 17 to 978 s each on 16 vCPUs (AMD EPYC, Intel Xeon).", "r²SCAN+rVV10 single point on a slab, with a search for lower electronic states, 2 runs (72 to 88 atoms): 100 to 483 s each on 16 vCPUs (AMD EPYC, Intel Xeon).", "optB88-vdW single point on a slab, with a search for lower electronic states, 2 runs (72 to 88 atoms): 37 to 79 s each on 16 vCPUs (AMD EPYC, Intel Xeon).", "RPBE single point on a slab, with a search for lower electronic states, 2 runs (72 to 88 atoms): 30 to 40 s each on 16 vCPUs (AMD EPYC).", "rev-vdW-DF2 force constants of an adsorbate by finite differences in the DFT code, 3 runs (88 atoms): 606 to 732 s each on 16 vCPUs (AMD EPYC, Intel Xeon)."]}